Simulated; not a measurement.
{"material": "YCu₅ on CdZnTe₂(001)", "family": "metallic compounds on III–V and II–VI semiconductors", "design": {"semiconductor": "CdZnTe2", "face": "(001)", "contact": "YCu5"}, "name": "YCu₅ on CdZnTe₂(001)", "semiconductor": "CdZnTe2", "semiconductor_face": "(001)", "contact": "YCu5", "contact_structure": "relaxed from COD 2106139", "contact_space_group": "P6/mmm", "spin": "none, so any magnetic order is left out", "terminating_element": null, "segregated_element": null, "method": "Periodic cells of alternating semiconductor and contact, each with two interfaces and its own orientation of the contact, which takes the strain. The learned potential PET-MAD chose each cell's endings and arrangement. Our DFT code then relaxed all but the semiconductor's middle in r²SCAN (PAW, 480 eV). A barrier joins r²SCAN's Fermi level to the bulk's HSE06 band edges through the electrostatic potential in that middle, with spin–orbit coupling in the valence edge. It and the interface energy are means of the cell's two interfaces. The interface energy is against the bulk semiconductor and the strained contact, whose strain energy is the learned potential's, at the chemical potentials given, which are in the middle of any range that is left free, and against the pure element for any added atoms. That with no reservoir has each cell at the potentials that favour it least, of those that the two crystals allow with the difference between the two mixed elements held as given. A relaxation has settled once its forces are under 0.12 eV/Å and the next step promises under 0.03 eV, or once they are under 0.35 eV/Å and two steps have gained under 0.03 eV.", "check_against_measurements": {"summary": "This method failed its comparison with measurements on such contacts. Against 47 published barriers of cleanly laid contacts on III–V crystals, nearly all pure metals and two on an antimony-covered face, it was 0.30 eV off (root mean square), and 0.19 eV too low on average. The difference between two contacts on one crystal was 0.22 eV off, which is worse than the 0.17 eV of predicting none, though the difference between two semiconductors under one metal did beat that. These compounds, the ordered alloys and interface energies are unchecked. So these values are this method's, and aren't known to be a real contact's.", "properties": {}}, "notes": ["every interface is clean and at 0 K; the search lets the outer 3 to 4 Å of each crystal mix, which for a reactive metal can take up most or all of the contact, as that may be only 11 Å thick", "the search is short and can miss the lowest arrangement, and the barriers have no image lowering or band bending", "the k-mesh is shifted to leave out the zone's centre, so states at a band's very edge aren't sampled; a negative barrier means that the Fermi level lies in the band, and its size is rough", "VASP supplied the band edges' small steps from the k-mesh to the true extrema, and the spin–orbit shift", "the two mixed elements' chemical potentials differ as the energies of formation of CdTe and ZnTe do, or as nearly as the contact allows", "CdZnTe₂ is an ordered crystal, which stands for the alloy with equal parts", "a parent compound's calculated gap is 0.2 to 0.4 eV too narrow, so this crystal's is probably narrower than the real alloy's", "the comparison with measurements above has no II–VI crystal; in a separate one, electron barriers on ZnS, ZnTe and CdTe were nearly 0.4 eV too low"], "caution": "Some of these results are doubtful; see the notes after them.", "electron_barrier_eV": 0.28, "hole_barrier_eV": 1.2, "hse06_band_gap_eV": 1.48, "interface_energy_J_per_m2": -0.17, "interface_energy_with_no_reservoir_J_per_m2": 0.5, "values_are": "means over the cells", "cells_without_a_result": 0, "barrier_standard_error_eV": 0.09, "barrier_standard_error_is": "from the difference between a cell's two interfaces", "chemical_potentials_against_the_elements_eV": {"Cd": -0.56, "Zn": -0.56, "Te": -0.56, "Y": -0.6, "Cu": -0.12}, "cells": [{"contact_face": "(11-21)", "contact_strains_percent": [3.3, -5.9], "area_angstrom2": 39.9, "formula": "Cd8Cu29Te18Y10Zn8", "electron_barrier_eV": 0.2, "hole_barrier_eV": 1.28, "interface_energy_J_per_m2": -0.24, "rough_electron_barriers_at_the_semiconductors_upper_and_lower_faces_from_the_field_in_its_middle_eV": [0.01, 0.39], "depth_of_the_deepest_atom_whose_bonding_differs_from_the_bulks_angstrom": 3.4, "k_mesh": [4, 4, 1], "largest_force_eV_per_angstrom": 0.043, "relaxation_settled": true, "thickest_mixed_layer_angstrom": 2.9, "contact_atoms": 39, "contact_atoms_over_3.6_angstrom_from_the_semiconductors": 20, "structure_from_the_learned_potential": {"lattice_angstrom": [[4.468, 4.468, 0.0], [-4.468, 4.468, 0.0], [2.566, -0.327, 41.913]], "species": ["Cu", "Cu", "Y", "Cu", "Cu", "Cu", "Cu", "Cd", "Cu", "Y", "Y", "Te", "Te", "Cd", "Te", "Te", "Zn", "Zn", "Te", "Te", "Cd", "Cd", "Te", "Te", "Zn", "Zn", "Te", "Te", "Cd", "Cd", "Te", "Te", "Zn", "Zn", "Te", "Te", "Cd", "Cd", "Te", "Te", "Zn", "Y", "Zn", "Te", "Cu", "Y", "Te", "Y", "Cu", "Cu", "Cu", "Cu", "Cu", "Cu", "Y", "Cu", "Y", "Cu", "Cu", "Cu", "Cu", "Cu", "Y", "Cu", "Cu", "Cu", "Cu", "Cu", "Y", "Cu", "Cu", "Cu", "Cu"], "cartesian_positions_angstrom": [[-2.229, 4.942, -17.138], [-0.665, 3.371, -15.858], [2.344, 3.372, -16.055], [0.015, 5.695, -16.072], [-3.656, 3.407, -15.752], [0.048, 1.137, -15.83], [2.271, 6.142, -14.964], [-2.114, 5.134, -14.469], [0.589, 4.533, -14.148], [0.079, 6.945, -12.755], [-0.02, 2.137, -12.848], [2.233, 4.484, -12.221], [-2.206, 4.442, -11.76], [2.23, 6.49, -9.894], [-0.362, 6.72, -9.338], [0.353, 2.233, -9.345], [0.019, -0.005, -7.837], [-0.017, 4.455, -7.849], [2.234, 4.468, -6.376], [-2.234, 4.468, -6.376], [2.234, 2.234, -4.653], [2.234, 6.702, -4.653], [0.0, 6.702, -2.929], [0.0, 2.234, -2.929], [0.0, 0.0, -1.464], [0.0, 4.468, -1.464], [2.234, 4.468, 0.0], [-2.234, 4.468, 0.0], [2.234, 2.234, 1.724], [2.234, 6.702, 1.724], [0.0, 6.702, 3.447], [0.0, 2.234, 3.447], [0.0, 0.0, 4.912], [0.0, 4.468, 4.912], [2.234, 4.468, 6.376], [-2.234, 4.468, 6.376], [2.275, 2.231, 8.09], [2.259, 6.664, 8.058], [-0.019, 2.487, 9.813], [0.072, 7.013, 9.885], [-3.869, 4.905, 11.433], [-2.129, 2.544, 12.048], [-0.921, 5.637, 12.149], [1.691, 4.131, 12.834], [-0.242, 7.883, 13.246], [-3.076, 5.702, 14.219], [-1.262, 3.051, 14.964], [0.483, 5.796, 15.204], [2.78, 3.647, 15.224], [-4.19, 4.322, 16.492], [-1.936, 4.889, 17.195], [-1.117, 7.066, 17.316], [2.481, 4.814, 17.362], [1.834, 7.122, 17.402], [0.446, 2.55, 17.476], [0.322, 5.441, 18.383], [0.341, 8.258, 19.54], [-1.887, 6.063, 19.491], [-1.16, 3.834, 19.44], [2.596, 6.058, 19.485], [1.819, 3.852, 19.581], [0.327, 2.197, 20.586], [0.278, 5.004, 21.686], [-1.91, 2.835, 21.615], [3.298, 5.062, 21.668], [2.573, 2.801, 21.662], [-2.678, 5.062, 21.694], [0.32, 7.89, 22.735], [0.33, 1.766, 23.938], [2.563, 4.005, 23.796], [-1.186, 6.251, 23.822], [-1.902, 4.003, 23.854], [1.83, 6.245, 23.696]]}, "structure_relaxed_in_r2scan": {"lattice_angstrom": [[4.468, 4.468, 0.0], [-4.468, 4.468, 0.0], [2.527, -0.313, 41.924]], "species": ["Cu", "Cu", "Y", "Cu", "Cu", "Cu", "Cu", "Cd", "Cu", "Y", "Y", "Te", "Te", "Cd", "Te", "Te", "Zn", "Zn", "Te", "Te", "Cd", "Cd", "Te", "Te", "Zn", "Zn", "Te", "Te", "Cd", "Cd", "Te", "Te", "Zn", "Zn", "Te", "Te", "Cd", "Cd", "Te", "Te", "Zn", "Y", "Zn", "Te", "Cu", "Y", "Te", "Y", "Cu", "Cu", "Cu", "Cu", "Cu", "Cu", "Y", "Cu", "Y", "Cu", "Cu", "Cu", "Cu", "Cu", "Y", "Cu", "Cu", "Cu", "Cu", "Cu", "Y", "Cu", "Cu", "Cu", "Cu"], "cartesian_positions_angstrom": [[-2.193, 4.924, -17.163], [-0.677, 3.371, -15.86], [2.352, 3.396, -16.061], [0.013, 5.692, -16.074], [-3.627, 3.4, -15.788], [0.065, 1.144, -15.865], [2.284, 6.139, -14.969], [-2.124, 5.115, -14.463], [0.596, 4.545, -14.145], [0.08, 6.957, -12.82], [-0.029, 2.171, -12.888], [2.228, 4.495, -12.207], [-2.234, 4.421, -11.731], [2.22, 6.488, -9.931], [-0.376, 6.722, -9.327], [0.352, 2.229, -9.334], [0.021, -0.007, -7.858], [-0.024, 4.453, -7.87], [2.234, 4.468, -6.376], [-2.234, 4.468, -6.376], [2.234, 2.234, -4.653], [2.234, 6.702, -4.653], [0.0, 6.702, -2.929], [0.0, 2.234, -2.929], [0.0, 0.0, -1.464], [0.0, 4.468, -1.464], [2.234, 4.468, 0.0], [-2.234, 4.468, 0.0], [2.234, 2.234, 1.724], [2.234, 6.702, 1.724], [0.0, 6.702, 3.447], [0.0, 2.234, 3.447], [0.0, 0.0, 4.912], [0.0, 4.468, 4.912], [2.234, 4.468, 6.376], [-2.234, 4.468, 6.376], [2.275, 2.239, 8.11], [2.244, 6.66, 8.096], [-0.019, 2.468, 9.809], [0.059, 7.015, 9.912], [-3.766, 4.912, 11.421], [-2.111, 2.522, 12.077], [-0.959, 5.664, 12.136], [1.664, 4.11, 12.811], [-0.285, 7.872, 13.206], [-3.071, 5.662, 14.21], [-1.282, 3.024, 14.958], [0.466, 5.765, 15.208], [2.759, 3.598, 15.219], [-4.182, 4.308, 16.455], [-1.945, 4.901, 17.211], [-1.11, 7.072, 17.307], [2.484, 4.811, 17.353], [1.813, 7.128, 17.393], [0.444, 2.508, 17.484], [0.317, 5.44, 18.347], [0.35, 8.24, 19.553], [-1.883, 6.084, 19.498], [-1.153, 3.856, 19.43], [2.61, 6.069, 19.465], [1.807, 3.874, 19.551], [0.327, 2.213, 20.574], [0.294, 4.988, 21.7], [-1.925, 2.845, 21.601], [3.315, 5.084, 21.662], [2.58, 2.824, 21.651], [-2.681, 5.085, 21.685], [0.319, 7.906, 22.72], [0.329, 1.767, 23.935], [2.562, 4.026, 23.801], [-1.176, 6.272, 23.802], [-1.889, 4.015, 23.84], [1.813, 6.272, 23.702]]}}, {"contact_face": "(10-10)", "contact_strains_percent": [3.7, -4.6], "area_angstrom2": 119.8, "formula": "Cd24Cu96Te56Y26Zn24", "electron_barrier_eV": 0.5, "hole_barrier_eV": 0.98, "interface_energy_J_per_m2": -0.1, "rough_electron_barriers_at_the_semiconductors_upper_and_lower_faces_from_the_field_in_its_middle_eV": [0.75, 0.25], "depth_of_the_deepest_atom_whose_bonding_differs_from_the_bulks_angstrom": 3.4, "k_mesh": [4, 2, 1], "largest_force_eV_per_angstrom": 0.118, "relaxation_settled": true, "thickest_mixed_layer_angstrom": 3.3, "contact_atoms": 122, "contact_atoms_over_3.6_angstrom_from_the_semiconductors": 90, "structure_from_the_learned_potential": {"lattice_angstrom": [[4.468, 8.936, 0.0], [-8.936, 8.936, 0.0], [1.993, -1.976, 43.636]], "species": ["Cu", "Cu", "Cu", "Cu", "Cu", "Cu", "Cu", "Cu", "Cu", "Cu", "Cu", "Cu", "Cu", "Cu", "Cu", "Cu", "Cu", "Cu", "Cu", "Cu", "Cu", "Cu", "Cu", "Cu", "Cu", "Cu", "Cu", "Y", "Y", "Cu", "Y", "Cu", "Y", "Cu", "Y", "Y", "Te", "Te", "Te", "Te", "Cd", "Te", "Te", "Te", "Y", "Cd", "Cd", "Cd", "Cd", "Cd", "Te", "Te", "Te", "Te", "Te", "Te", "Zn", "Zn", "Zn", "Zn", "Zn", "Zn", "Te", "Te", "Te", "Te", "Te", "Te", "Cd", "Cd", "Cd", "Cd", "Cd", "Cd", "Te", "Te", "Te", "Te", "Te", "Te", "Zn", "Zn", "Zn", "Zn", "Zn", "Zn", "Te", "Te", "Te", "Te", "Te", "Te", "Cd", "Cd", "Cd", "Cd", "Cd", "Cd", "Te", "Te", "Te", "Te", "Te", "Te", "Zn", "Zn", "Zn", "Zn", "Zn", "Zn", "Te", "Te", "Te", "Te", "Te", "Te", "Cd", "Cd", "Cd", "Cd", "Cd", "Cd", "Te", "Te", "Te", "Te", "Te", "Te", "Zn", "Zn", "Zn", "Zn", "Y", "Te", "Te", "Te", "Te", "Te", "Te", "Zn", "Te", "Cu", "Y", "Cu", "Cu", "Zn", "Y", "Y", "Y", "Cu", "Cu", "Cu", "Y", "Y", "Cu", "Cu", "Cu", "Cu", "Cu", "Cu", "Cu", "Cu", "Cu", "Cu", "Cu", "Cu", "Cu", "Cu", "Cu", "Cu", "Cu", "Cu", "Cu", "Cu", "Cu", "Cu", "Cu", "Cu", "Y", "Y", "Y", "Y", "Y", "Y", "Cu", "Cu", "Cu", "Cu", "Cu", "Cu", "Cu", "Cu", "Cu", "Cu", "Cu", "Cu", "Cu", "Cu", "Cu", "Cu", "Cu", "Cu", "Cu", "Cu", "Cu", "Cu", "Cu", "Cu", "Cu", "Cu", "Cu", "Cu", "Cu", "Cu", "Y", "Y", "Y", "Y", "Y", "Y", "Cu", "Cu", "Cu", "Cu", "Cu", "Cu"], "cartesian_positions_angstrom": [[-2.654, 13.69, -18.149], [2.569, 6.266, -18.157], [0.319, 1.78, -18.126], [-4.882, 9.248, -18.108], [-1.161, 7.756, -18.1], [1.071, 12.207, -18.048], [-7.296, 8.846, -17.447], [0.157, 5.906, -17.416], [-0.982, 3.639, -17.403], [-5.094, 13.309, -17.409], [-2.464, 9.614, -17.393], [-3.573, 7.397, -17.396], [-4.708, 5.13, -17.364], [1.289, 8.126, -17.336], [-3.938, 15.535, -17.338], [-6.214, 11.068, -17.326], [2.387, 10.365, -17.296], [-1.377, 11.862, -17.273], [-2.268, 5.526, -16.72], [3.712, 8.503, -16.71], [-5.959, 7.029, -16.691], [1.421, 4.03, -16.69], [-0.011, 10.019, -16.677], [-3.806, 11.453, -16.682], [-0.404, 4.774, -15.315], [-3.367, 16.69, -15.29], [-4.149, 6.292, -15.28], [2.71, 6.203, -15.273], [-2.635, 13.726, -15.228], [-1.946, 10.662, -15.219], [0.437, 1.771, -15.197], [-5.742, 12.094, -15.201], [-0.95, 7.848, -15.147], [1.866, 9.192, -15.152], [-4.883, 9.222, -15.126], [0.853, 12.22, -15.064], [-2.261, 5.606, -13.621], [-1.764, 1.845, -13.227], [-4.8, 13.297, -13.146], [1.243, 7.588, -13.088], [0.737, 4.418, -13.068], [-7.104, 8.687, -12.997], [-2.678, 9.404, -12.975], [-1.036, 13.324, -12.684], [-6.482, 11.294, -11.601], [-2.29, 7.085, -11.108], [-2.247, 15.451, -11.102], [-2.215, 11.398, -11.012], [1.999, 5.614, -10.849], [2.308, 10.969, -10.522], [-4.569, 15.568, -9.453], [-4.495, 6.763, -9.341], [-4.486, 11.212, -9.324], [0.313, 2.213, -9.318], [-0.132, 6.738, -9.285], [-0.048, 11.15, -9.181], [-4.456, 4.535, -7.809], [-4.468, 8.958, -7.822], [-4.463, 13.458, -7.83], [0.011, -0.066, -7.872], [-0.014, 4.481, -7.829], [-0.001, 8.894, -7.759], [-2.234, 13.403, -6.376], [-6.702, 8.936, -6.376], [2.234, 4.468, -6.376], [2.234, 8.936, -6.376], [-2.234, 4.468, -6.376], [-2.234, 8.936, -6.376], [-2.234, 11.169, -4.653], [-6.702, 6.702, -4.653], [-6.702, 11.169, -4.653], [2.234, 6.702, -4.653], [-2.234, 2.234, -4.653], [-2.234, 6.702, -4.653], [0.0, 11.169, -2.929], [-4.468, 6.702, -2.929], [-4.468, 11.169, -2.929], [-4.468, 15.637, -2.929], [0.0, 2.234, -2.929], [0.0, 6.702, -2.929], [-4.468, 4.468, -1.464], [-4.468, 8.936, -1.464], [-4.468, 13.403, -1.464], [0.0, 0.0, -1.464], [0.0, 4.468, -1.464], [0.0, 8.936, -1.464], [-2.234, 13.403, 0.0], [-6.702, 8.936, 0.0], [2.234, 4.468, 0.0], [2.234, 8.936, 0.0], [-2.234, 4.468, 0.0], [-2.234, 8.936, 0.0], [-2.234, 11.169, 1.724], [-6.702, 6.702, 1.724], [-6.702, 11.169, 1.724], [2.234, 6.702, 1.724], [-2.234, 2.234, 1.724], [-2.234, 6.702, 1.724], [0.0, 11.169, 3.447], [-4.468, 6.702, 3.447], [-4.468, 11.169, 3.447], [-4.468, 15.637, 3.447], [0.0, 2.234, 3.447], [0.0, 6.702, 3.447], [-4.468, 4.468, 4.912], [-4.468, 8.936, 4.912], [-4.468, 13.403, 4.912], [0.0, 0.0, 4.912], [0.0, 4.468, 4.912], [0.0, 8.936, 4.912], [-2.234, 13.403, 6.376], [-6.702, 8.936, 6.376], [2.234, 4.468, 6.376], [2.234, 8.936, 6.376], [-2.234, 4.468, 6.376], [-2.234, 8.936, 6.376], [-2.435, 11.168, 8.074], [-6.36, 6.688, 8.065], [-6.935, 11.174, 8.086], [2.123, 6.703, 8.075], [-2.175, 2.23, 8.101], [-2.064, 6.711, 8.132], [-4.335, 15.388, 9.551], [-0.112, 11.366, 9.729], [-4.678, 11.241, 9.808], [0.076, 6.609, 9.978], [-0.081, 2.275, 9.988], [-4.267, 6.828, 9.959], [-8.869, 8.775, 10.596], [0.074, 9.022, 10.746], [-4.178, 4.55, 11.327], [-5.134, 9.202, 11.495], [-4.442, 13.476, 11.966], [-2.313, 3.598, 13.082], [-1.739, 14.354, 13.1], [-4.771, 16.787, 13.132], [1.872, 4.026, 13.205], [-3.214, 11.008, 13.188], [0.456, 9.137, 13.346], [-6.28, 8.39, 13.473], [-2.875, 7.277, 13.821], [2.956, 10.151, 13.966], [-5.506, 11.015, 15.151], [-2.511, 12.549, 15.244], [1.126, 10.993, 15.268], [-8.409, 9.614, 15.278], [-0.294, 3.662, 15.292], [-4.064, 4.942, 15.307], [-1.712, 9.587, 15.381], [-6.234, 13.902, 15.44], [-4.77, 8.012, 15.42], [-1.005, 6.57, 15.477], [2.02, 7.816, 15.449], [-3.275, 15.437, 15.528], [3.068, 10.243, 16.701], [-6.58, 8.819, 16.731], [-4.396, 13.159, 16.836], [-0.65, 11.752, 16.84], [-2.915, 7.256, 16.872], [0.791, 5.753, 16.905], [-2.7, 3.166, 17.474], [-1.973, 13.603, 17.49], [0.674, 9.87, 17.493], [-3.046, 11.369, 17.503], [-5.67, 15.066, 17.532], [-7.918, 10.625, 17.519], [-4.552, 17.316, 17.535], [-1.602, 5.396, 17.563], [-4.183, 9.156, 17.543], [-5.346, 6.907, 17.558], [-6.816, 12.854, 17.589], [-0.462, 7.651, 17.594], [-5.488, 11.006, 18.191], [-4.006, 5.044, 18.242], [-0.288, 3.538, 18.255], [-1.767, 9.51, 18.291], [1.961, 8.011, 18.311], [-3.267, 15.45, 18.361], [-0.646, 11.745, 19.734], [-2.901, 7.274, 19.711], [-6.598, 8.783, 19.689], [-4.397, 13.208, 19.748], [3.084, 10.251, 19.682], [0.834, 5.773, 19.782], [0.11, 8.79, 19.722], [-2.159, 4.258, 19.707], [-1.391, 14.685, 19.714], [-3.638, 10.281, 19.707], [-5.142, 16.18, 19.729], [-7.36, 11.722, 19.725], [-1.774, 9.506, 21.14], [-3.996, 5.036, 21.148], [-3.25, 15.464, 21.134], [-5.503, 10.988, 21.161], [1.959, 8.029, 21.163], [-0.295, 3.525, 21.163], [0.646, 9.874, 21.91], [-1.586, 5.4, 21.888], [-5.305, 6.898, 21.886], [-3.074, 11.366, 21.909], [-4.562, 17.316, 21.882], [-6.808, 12.848, 21.916], [-2.708, 3.163, 21.908], [-0.467, 7.643, 21.892], [-4.19, 9.133, 21.876], [-1.955, 13.597, 21.897], [-7.923, 10.609, 21.909], [-5.684, 15.088, 21.909], [-0.651, 11.732, 22.646], [-2.886, 7.269, 22.615], [-6.615, 8.753, 22.624], [-4.381, 13.223, 22.649], [3.066, 10.239, 22.626], [0.829, 5.778, 22.661], [-3.999, 5.036, 24.035], [-1.78, 9.493, 24.043], [-5.502, 10.979, 24.053], [-3.256, 15.464, 24.034], [-0.296, 3.532, 24.076], [1.951, 8.023, 24.071], [1.213, 10.96, 24.104], [-1.033, 6.527, 24.066], [-4.731, 8.043, 24.065], [-2.5, 12.499, 24.078], [-8.507, 9.466, 24.088], [-6.232, 14.003, 24.083]]}, "structure_relaxed_in_r2scan": {"lattice_angstrom": [[4.468, 8.936, 0.0], [-8.936, 8.936, 0.0], [1.99, -1.974, 43.65]], "species": ["Cu", "Cu", "Cu", "Cu", "Cu", "Cu", "Cu", "Cu", "Cu", "Cu", "Cu", "Cu", "Cu", "Cu", "Cu", "Cu", "Cu", "Cu", "Cu", "Cu", "Cu", "Cu", "Cu", "Cu", "Cu", "Cu", "Cu", "Y", "Y", "Cu", "Y", "Cu", "Y", "Cu", "Y", "Y", "Te", "Te", "Te", "Te", "Cd", "Te", "Te", "Te", "Y", "Cd", "Cd", "Cd", "Cd", "Cd", "Te", "Te", "Te", "Te", "Te", "Te", "Zn", "Zn", "Zn", "Zn", "Zn", "Zn", "Te", "Te", "Te", "Te", "Te", "Te", "Cd", "Cd", "Cd", "Cd", "Cd", "Cd", "Te", "Te", "Te", "Te", "Te", "Te", "Zn", "Zn", "Zn", "Zn", "Zn", "Zn", "Te", "Te", "Te", "Te", "Te", "Te", "Cd", "Cd", "Cd", "Cd", "Cd", "Cd", "Te", "Te", "Te", "Te", "Te", "Te", "Zn", "Zn", "Zn", "Zn", "Zn", "Zn", "Te", "Te", "Te", "Te", "Te", "Te", "Cd", "Cd", "Cd", "Cd", "Cd", "Cd", "Te", "Te", "Te", "Te", "Te", "Te", "Zn", "Zn", "Zn", "Zn", "Y", "Te", "Te", "Te", "Te", "Te", "Te", "Zn", "Te", "Cu", "Y", "Cu", "Cu", "Zn", "Y", "Y", "Y", "Cu", "Cu", "Cu", "Y", "Y", "Cu", "Cu", "Cu", "Cu", "Cu", "Cu", "Cu", "Cu", "Cu", "Cu", "Cu", "Cu", "Cu", "Cu", "Cu", "Cu", "Cu", "Cu", "Cu", "Cu", "Cu", "Cu", "Cu", "Cu", "Y", "Y", "Y", "Y", "Y", "Y", "Cu", "Cu", "Cu", "Cu", "Cu", "Cu", "Cu", "Cu", "Cu", "Cu", "Cu", "Cu", "Cu", "Cu", "Cu", "Cu", "Cu", "Cu", "Cu", "Cu", "Cu", "Cu", "Cu", "Cu", "Cu", "Cu", "Cu", "Cu", "Cu", "Cu", "Y", "Y", "Y", "Y", "Y", "Y", "Cu", "Cu", "Cu", "Cu", "Cu", "Cu"], "cartesian_positions_angstrom": [[-2.659, 13.694, -18.144], [2.566, 6.267, -18.157], [0.317, 1.771, -18.137], [-4.884, 9.257, -18.109], [-1.163, 7.772, -18.114], [1.064, 12.202, -18.071], [-7.289, 8.857, -17.425], [0.151, 5.917, -17.416], [-0.989, 3.626, -17.413], [-5.09, 13.32, -17.38], [-2.478, 9.603, -17.367], [-3.571, 7.406, -17.392], [-4.713, 5.128, -17.373], [1.283, 8.129, -17.337], [-3.939, 15.546, -17.334], [-6.215, 11.075, -17.289], [2.379, 10.357, -17.313], [-1.38, 11.853, -17.295], [-2.283, 5.514, -16.745], [3.703, 8.501, -16.701], [-5.964, 7.016, -16.688], [1.418, 4.042, -16.69], [-0.026, 10.014, -16.686], [-3.814, 11.451, -16.664], [-0.414, 4.79, -15.328], [-3.371, 16.691, -15.264], [-4.164, 6.282, -15.267], [2.67, 6.232, -15.28], [-2.631, 13.732, -15.232], [-1.93, 10.692, -15.199], [0.432, 1.763, -15.219], [-5.739, 12.121, -15.133], [-0.973, 7.86, -15.165], [1.836, 9.199, -15.12], [-4.922, 9.213, -15.136], [0.836, 12.22, -15.109], [-2.25, 5.604, -13.641], [-1.783, 1.875, -13.242], [-4.776, 13.457, -13.142], [1.198, 7.597, -13.067], [0.722, 4.403, -13.084], [-7.128, 8.744, -12.97], [-2.748, 9.379, -12.946], [-1.011, 13.3, -12.653], [-6.383, 11.346, -11.66], [-2.308, 7.095, -11.118], [-2.288, 15.416, -11.165], [-2.223, 11.394, -11.025], [1.991, 5.621, -10.872], [2.324, 11.002, -10.531], [-4.575, 15.586, -9.452], [-4.529, 6.747, -9.365], [-4.466, 11.207, -9.306], [0.336, 2.214, -9.346], [-0.147, 6.708, -9.286], [-0.04, 11.128, -9.188], [-4.458, 4.528, -7.831], [-4.469, 8.922, -7.836], [-4.462, 13.48, -7.84], [0.015, -0.054, -7.889], [-0.019, 4.456, -7.84], [0.001, 8.87, -7.773], [-2.234, 13.403, -6.376], [-6.702, 8.936, -6.376], [2.234, 4.468, -6.376], [2.234, 8.936, -6.376], [-2.234, 4.468, -6.376], [-2.234, 8.936, -6.376], [-2.234, 11.169, -4.653], [-6.702, 6.702, -4.653], [-6.702, 11.169, -4.653], [2.234, 6.702, -4.653], [-2.234, 2.234, -4.653], [-2.234, 6.702, -4.653], [0.0, 11.169, -2.929], [-4.468, 6.702, -2.929], [-4.468, 11.169, -2.929], [-4.468, 15.637, -2.929], [0.0, 2.234, -2.929], [0.0, 6.702, -2.929], [-4.468, 4.468, -1.464], [-4.468, 8.936, -1.464], [-4.468, 13.403, -1.464], [0.0, 0.0, -1.464], [0.0, 4.468, -1.464], [0.0, 8.936, -1.464], [-2.234, 13.403, 0.0], [-6.702, 8.936, 0.0], [2.234, 4.468, 0.0], [2.234, 8.936, 0.0], [-2.234, 4.468, 0.0], [-2.234, 8.936, 0.0], [-2.234, 11.169, 1.724], [-6.702, 6.702, 1.724], [-6.702, 11.169, 1.724], [2.234, 6.702, 1.724], [-2.234, 2.234, 1.724], [-2.234, 6.702, 1.724], [0.0, 11.169, 3.447], [-4.468, 6.702, 3.447], [-4.468, 11.169, 3.447], [-4.468, 15.637, 3.447], [0.0, 2.234, 3.447], [0.0, 6.702, 3.447], [-4.468, 4.468, 4.912], [-4.468, 8.936, 4.912], [-4.468, 13.403, 4.912], [0.0, 0.0, 4.912], [0.0, 4.468, 4.912], [0.0, 8.936, 4.912], [-2.234, 13.403, 6.376], [-6.702, 8.936, 6.376], [2.234, 4.468, 6.376], [2.234, 8.936, 6.376], [-2.234, 4.468, 6.376], [-2.234, 8.936, 6.376], [-2.4, 11.164, 8.083], [-6.357, 6.671, 8.068], [-6.931, 11.188, 8.085], [2.286, 6.718, 8.123], [-2.066, 2.203, 8.138], [-1.979, 6.713, 8.115], [-4.209, 15.48, 9.669], [-0.051, 11.394, 9.702], [-4.658, 11.252, 9.784], [0.154, 6.63, 9.95], [0.016, 2.161, 10.045], [-4.216, 6.812, 9.932], [-8.064, 8.8, 10.949], [0.169, 9.05, 10.715], [-4.178, 4.542, 11.348], [-5.4, 9.064, 11.131], [-4.461, 13.487, 12.018], [-2.284, 3.625, 13.064], [-1.739, 14.311, 13.085], [-4.836, 16.673, 13.173], [1.849, 3.887, 13.215], [-3.302, 10.969, 13.195], [0.446, 9.129, 13.326], [-6.441, 8.439, 13.35], [-2.916, 7.299, 13.841], [2.925, 10.15, 13.941], [-5.506, 11.022, 15.237], [-2.539, 12.54, 15.204], [1.091, 10.988, 15.244], [-8.468, 9.59, 15.29], [-0.284, 3.635, 15.305], [-4.061, 4.921, 15.285], [-1.716, 9.607, 15.362], [-6.225, 13.927, 15.386], [-4.88, 8.034, 15.321], [-1.017, 6.576, 15.432], [1.98, 7.851, 15.477], [-3.266, 15.427, 15.521], [3.032, 10.245, 16.71], [-6.624, 8.806, 16.766], [-4.4, 13.192, 16.823], [-0.665, 11.765, 16.816], [-2.952, 7.268, 16.83], [0.772, 5.755, 16.871], [-2.717, 3.169, 17.47], [-1.986, 13.601, 17.49], [0.637, 9.882, 17.496], [-3.067, 11.378, 17.489], [-5.691, 15.071, 17.513], [-7.927, 10.648, 17.504], [-4.569, 17.317, 17.553], [-1.628, 5.396, 17.533], [-4.207, 9.172, 17.498], [-5.352, 6.898, 17.511], [-6.83, 12.853, 17.568], [-0.484, 7.658, 17.56], [-5.497, 11.017, 18.226], [-4.028, 5.039, 18.22], [-0.308, 3.547, 18.259], [-1.794, 9.516, 18.274], [1.941, 8.02, 18.31], [-3.277, 15.446, 18.349], [-0.661, 11.74, 19.726], [-2.898, 7.266, 19.695], [-6.607, 8.771, 19.69], [-4.375, 13.216, 19.739], [3.065, 10.251, 19.688], [0.846, 5.771, 19.756], [0.085, 8.78, 19.709], [-2.18, 4.267, 19.7], [-1.383, 14.716, 19.713], [-3.65, 10.263, 19.709], [-5.149, 16.186, 19.724], [-7.374, 11.721, 19.727], [-1.784, 9.498, 21.134], [-4.005, 5.039, 21.15], [-3.254, 15.47, 21.139], [-5.51, 10.989, 21.156], [1.945, 8.026, 21.154], [-0.303, 3.531, 21.151], [0.636, 9.873, 21.908], [-1.594, 5.399, 21.883], [-5.309, 6.9, 21.904], [-3.07, 11.369, 21.905], [-4.578, 17.309, 21.893], [-6.811, 12.85, 21.907], [-2.716, 3.164, 21.906], [-0.473, 7.645, 21.893], [-4.192, 9.137, 21.888], [-1.964, 13.595, 21.894], [-7.933, 10.607, 21.908], [-5.69, 15.08, 21.905], [-0.661, 11.732, 22.653], [-2.894, 7.269, 22.622], [-6.619, 8.756, 22.637], [-4.39, 13.212, 22.654], [3.056, 10.247, 22.634], [0.818, 5.774, 22.66], [-4.017, 5.037, 24.051], [-1.768, 9.487, 24.062], [-5.486, 10.969, 24.071], [-3.274, 15.456, 24.046], [-0.293, 3.535, 24.078], [1.962, 8.013, 24.062], [1.199, 10.967, 24.111], [-1.042, 6.529, 24.066], [-4.736, 8.036, 24.082], [-2.511, 12.488, 24.099], [-8.508, 9.472, 24.083], [-6.244, 13.991, 24.091]]}}, {"contact_face": "(10-11)", "contact_strains_percent": [5.0, -3.5], "area_angstrom2": 59.9, "formula": "Cd12Cu41Te28Y13Zn12", "electron_barrier_eV": 0.29, "hole_barrier_eV": 1.19, "interface_energy_J_per_m2": -0.06, "rough_electron_barriers_at_the_semiconductors_upper_and_lower_faces_from_the_field_in_its_middle_eV": [0.42, 0.16], "depth_of_the_deepest_atom_whose_bonding_differs_from_the_bulks_angstrom": 3.4, "k_mesh": [4, 4, 1], "largest_force_eV_per_angstrom": 0.059, "relaxation_settled": true, "thickest_mixed_layer_angstrom": 2.4, "contact_atoms": 54, "contact_atoms_over_3.6_angstrom_from_the_semiconductors": 26, "structure_from_the_learned_potential": {"lattice_angstrom": [[4.468, 4.468, 0.0], [-8.936, 4.468, 0.0], [4.123, -2.038, 41.698]], "species": ["Y", "Y", "Cu", "Cu", "Cu", "Cu", "Cu", "Cu", "Cu", "Cu", "Cu", "Cu", "Cu", "Y", "Y", "Cu", "Cu", "Te", "Te", "Y", "Y", "Te", "Cd", "Cd", "Cd", "Te", "Te", "Te", "Zn", "Zn", "Zn", "Te", "Te", "Te", "Cd", "Cd", "Cd", "Te", "Te", "Te", "Zn", "Zn", "Zn", "Te", "Te", "Te", "Cd", "Cd", "Cd", "Te", "Te", "Te", "Zn", "Zn", "Zn", "Te", "Te", "Te", "Cd", "Cd", "Cd", "Te", "Te", "Te", "Zn", "Zn", "Te", "Te", "Te", "Y", "Y", "Cu", "Cu", "Y", "Cu", "Te", "Zn", "Cu", "Cu", "Cu", "Cu", "Cu", "Cu", "Cu", "Cu", "Cu", "Y", "Y", "Cu", "Cu", "Cu", "Cu", "Cu", "Cu", "Y", "Y", "Cu", "Cu", "Cu", "Cu", "Cu", "Cu", "Cu", "Cu", "Cu", "Cu"], "cartesian_positions_angstrom": [[-4.274, 6.904, -18.006], [0.248, 4.547, -17.892], [-6.469, 4.651, -18.01], [0.212, 1.285, -17.949], [-4.216, 3.516, -17.932], [-1.978, 2.424, -17.862], [2.026, 2.509, -16.943], [-2.426, 4.849, -17.001], [-1.512, 7.17, -16.522], [2.927, 4.852, -16.468], [-4.995, 4.927, -16.04], [-0.472, 2.473, -15.81], [-3.259, 6.275, -15.19], [-7.665, 4.783, -15.154], [-3.266, 2.691, -15.141], [-5.4, 7.254, -15.079], [1.344, 3.757, -14.938], [-1.025, 5.021, -14.555], [2.589, 4.141, -12.679], [-0.293, 2.567, -12.621], [-4.22, 6.223, -12.565], [-6.851, 4.498, -12.234], [-3.47, 2.916, -11.967], [-1.677, 5.198, -10.919], [2.2, 2.308, -10.302], [-0.357, 2.269, -9.398], [-4.203, 6.673, -9.322], [-4.328, 2.241, -9.26], [-4.478, 4.453, -7.816], [0.002, 0.024, -7.85], [0.007, 4.469, -7.819], [-6.702, 4.468, -6.376], [2.234, 4.468, -6.376], [-2.234, 4.468, -6.376], [-2.234, 6.702, -4.653], [-6.702, 6.702, -4.653], [-2.234, 2.234, -4.653], [-4.468, 2.234, -2.929], [-4.468, 6.702, -2.929], [0.0, 2.234, -2.929], [-4.468, 4.468, -1.464], [0.0, 0.0, -1.464], [0.0, 4.468, -1.464], [-6.702, 4.468, 0.0], [2.234, 4.468, 0.0], [-2.234, 4.468, 0.0], [-2.234, 6.702, 1.724], [-6.702, 6.702, 1.724], [-2.234, 2.234, 1.724], [-4.468, 2.234, 3.447], [-4.468, 6.702, 3.447], [0.0, 2.234, 3.447], [-4.468, 4.468, 4.912], [0.0, 0.0, 4.912], [0.0, 4.468, 4.912], [-6.702, 4.468, 6.376], [2.234, 4.468, 6.376], [-2.234, 4.468, 6.376], [-2.11, 6.704, 8.086], [-6.906, 6.694, 8.046], [-2.128, 2.219, 8.109], [-0.005, 2.529, 9.898], [-4.519, 6.766, 9.698], [0.065, 6.525, 9.888], [-4.32, 4.431, 10.798], [0.054, 0.209, 10.899], [-6.722, 4.251, 12.498], [2.36, 4.586, 12.631], [-2.392, 4.465, 12.836], [-0.054, 6.567, 13.184], [-4.772, 6.565, 13.305], [-7.77, 3.777, 14.929], [1.04, 4.388, 14.914], [-1.126, 1.79, 15.084], [-2.057, 6.141, 15.203], [-7.036, 6.43, 15.506], [-3.134, 4.099, 15.729], [-5.532, 3.868, 15.808], [-4.473, 6.216, 16.279], [0.438, 6.359, 16.214], [-0.755, 4.297, 16.512], [-4.212, 8.533, 17.031], [-2.263, 2.86, 17.764], [-6.618, 5.209, 17.86], [-0.07, 1.854, 17.944], [-4.387, 4.176, 17.953], [2.058, 4.195, 17.802], [-2.132, 6.502, 17.997], [-0.499, 4.159, 18.929], [-4.876, 6.615, 18.786], [0.528, 6.464, 19.26], [-3.883, 8.8, 19.407], [-2.93, 4.243, 19.865], [1.507, 2.157, 19.808], [-5.628, 4.543, 20.718], [-1.167, 2.109, 20.766], [-3.412, 6.69, 20.805], [1.057, 4.465, 20.816], [-1.17, 5.599, 20.813], [-5.614, 7.832, 20.82], [-3.834, 2.43, 21.735], [-8.242, 4.559, 21.872], [-2.892, 4.679, 22.291], [1.612, 2.395, 22.279], [-1.944, 6.99, 22.725], [2.562, 4.641, 22.789]]}, "structure_relaxed_in_r2scan": {"lattice_angstrom": [[4.468, 4.468, 0.0], [-8.936, 4.468, 0.0], [4.106, -2.001, 41.676]], "species": ["Y", "Y", "Cu", "Cu", "Cu", "Cu", "Cu", "Cu", "Cu", "Cu", "Cu", "Cu", "Cu", "Y", "Y", "Cu", "Cu", "Te", "Te", "Y", "Y", "Te", "Cd", "Cd", "Cd", "Te", "Te", "Te", "Zn", "Zn", "Zn", "Te", "Te", "Te", "Cd", "Cd", "Cd", "Te", "Te", "Te", "Zn", "Zn", "Zn", "Te", "Te", "Te", "Cd", "Cd", "Cd", "Te", "Te", "Te", "Zn", "Zn", "Zn", "Te", "Te", "Te", "Cd", "Cd", "Cd", "Te", "Te", "Te", "Zn", "Zn", "Te", "Te", "Te", "Y", "Y", "Cu", "Cu", "Y", "Cu", "Te", "Zn", "Cu", "Cu", "Cu", "Cu", "Cu", "Cu", "Cu", "Cu", "Cu", "Y", "Y", "Cu", "Cu", "Cu", "Cu", "Cu", "Cu", "Y", "Y", "Cu", "Cu", "Cu", "Cu", "Cu", "Cu", "Cu", "Cu", "Cu", "Cu"], "cartesian_positions_angstrom": [[-4.29, 6.885, -18.001], [0.196, 4.539, -17.877], [-6.464, 4.655, -18.032], [0.217, 1.275, -17.961], [-4.214, 3.51, -17.942], [-1.99, 2.412, -17.843], [2.014, 2.526, -16.948], [-2.441, 4.83, -16.994], [-1.534, 7.166, -16.554], [2.92, 4.85, -16.484], [-5.002, 4.914, -16.061], [-0.488, 2.488, -15.793], [-3.239, 6.25, -15.182], [-7.717, 4.806, -15.222], [-3.269, 2.694, -15.159], [-5.362, 7.262, -15.127], [1.365, 3.734, -14.928], [-1.017, 5.014, -14.553], [2.597, 4.151, -12.677], [-0.326, 2.581, -12.676], [-4.205, 6.253, -12.611], [-6.795, 4.504, -12.298], [-3.484, 2.907, -11.955], [-1.692, 5.209, -10.911], [2.202, 2.27, -10.371], [-0.338, 2.275, -9.378], [-4.201, 6.683, -9.316], [-4.326, 2.235, -9.245], [-4.485, 4.463, -7.832], [0.0, 0.026, -7.865], [0.007, 4.465, -7.827], [-6.702, 4.468, -6.376], [2.234, 4.468, -6.376], [-2.234, 4.468, -6.376], [-2.234, 6.702, -4.653], [-6.702, 6.702, -4.653], [-2.234, 2.234, -4.653], [-4.468, 2.234, -2.929], [-4.468, 6.702, -2.929], [0.0, 2.234, -2.929], [-4.468, 4.468, -1.464], [0.0, 0.0, -1.464], [0.0, 4.468, -1.464], [-6.702, 4.468, 0.0], [2.234, 4.468, 0.0], [-2.234, 4.468, 0.0], [-2.234, 6.702, 1.724], [-6.702, 6.702, 1.724], [-2.234, 2.234, 1.724], [-4.468, 2.234, 3.447], [-4.468, 6.702, 3.447], [0.0, 2.234, 3.447], [-4.468, 4.468, 4.912], [0.0, 0.0, 4.912], [0.0, 4.468, 4.912], [-6.702, 4.468, 6.376], [2.234, 4.468, 6.376], [-2.234, 4.468, 6.376], [-2.118, 6.706, 8.108], [-6.889, 6.692, 8.061], [-2.155, 2.216, 8.132], [-0.003, 2.522, 9.872], [-4.519, 6.757, 9.684], [0.055, 6.552, 9.887], [-4.305, 4.449, 10.856], [0.03, 0.202, 10.907], [-6.728, 4.248, 12.483], [2.384, 4.6, 12.634], [-2.386, 4.465, 12.867], [-0.039, 6.61, 13.272], [-4.783, 6.564, 13.371], [-7.746, 3.81, 14.93], [1.057, 4.381, 14.931], [-1.119, 1.814, 15.094], [-2.07, 6.147, 15.24], [-7.014, 6.423, 15.545], [-3.131, 4.07, 15.714], [-5.526, 3.864, 15.832], [-4.46, 6.185, 16.3], [0.436, 6.353, 16.243], [-0.756, 4.319, 16.516], [-4.234, 8.5, 17.025], [-2.237, 2.857, 17.76], [-6.616, 5.183, 17.867], [-0.062, 1.838, 17.944], [-4.386, 4.158, 17.972], [2.04, 4.196, 17.83], [-2.146, 6.474, 18.019], [-0.499, 4.174, 18.933], [-4.886, 6.612, 18.785], [0.543, 6.465, 19.231], [-3.888, 8.798, 19.402], [-2.927, 4.227, 19.888], [1.507, 2.15, 19.812], [-5.639, 4.523, 20.715], [-1.163, 2.104, 20.752], [-3.417, 6.689, 20.79], [1.048, 4.469, 20.811], [-1.179, 5.616, 20.806], [-5.615, 7.827, 20.819], [-3.828, 2.42, 21.71], [-8.251, 4.562, 21.867], [-2.906, 4.708, 22.285], [1.618, 2.403, 22.263], [-1.975, 7.014, 22.73], [2.545, 4.672, 22.764]]}}, {"contact_face": "(10-10)", "contact_strains_percent": [5.9, -6.5], "area_angstrom2": 79.8, "formula": "Cd16Cu62Te37Y19Zn16", "electron_barrier_eV": 0.13, "hole_barrier_eV": 1.35, "interface_energy_J_per_m2": -0.27, "rough_electron_barriers_at_the_semiconductors_upper_and_lower_faces_from_the_field_in_its_middle_eV": [0.05, 0.21], "k_mesh": [4, 4, 1], "largest_force_eV_per_angstrom": 0.068, "relaxation_settled": true, "thickest_mixed_layer_angstrom": 3.2, "contact_atoms": 81, "contact_atoms_over_3.6_angstrom_from_the_semiconductors": 55, "structure_from_the_learned_potential": {"lattice_angstrom": [[-8.936, 0.0, 0.0], [-4.468, -8.936, 0.0], [3.04, 3.463, 43.291]], "species": ["Cu", "Cu", "Cu", "Cu", "Cu", "Cu", "Cu", "Cu", "Cu", "Cu", "Cu", "Cu", "Cu", "Cu", "Cu", "Cu", "Y", "Y", "Cu", "Cu", "Y", "Cu", "Cu", "Y", "Te", "Cd", "Te", "Te", "Te", "Te", "Y", "Cd", "Cd", "Cd", "Te", "Te", "Te", "Te", "Zn", "Zn", "Zn", "Zn", "Te", "Te", "Te", "Te", "Cd", "Cd", "Cd", "Cd", "Te", "Te", "Te", "Te", "Zn", "Zn", "Zn", "Zn", "Te", "Te", "Te", "Te", "Cd", "Cd", "Cd", "Cd", "Te", "Te", "Te", "Te", "Zn", "Zn", "Zn", "Zn", "Te", "Te", "Te", "Te", "Cd", "Cd", "Cd", "Cd", "Te", "Te", "Te", "Te", "Zn", "Y", "Zn", "Y", "Zn", "Zn", "Te", "Te", "Te", "Cu", "Cu", "Te", "Y", "Y", "Y", "Y", "Cu", "Cu", "Cu", "Cu", "Cu", "Cu", "Cu", "Cu", "Cu", "Cu", "Cu", "Cu", "Cu", "Cu", "Cu", "Cu", "Y", "Y", "Y", "Y", "Cu", "Cu", "Cu", "Cu", "Cu", "Cu", "Cu", "Cu", "Cu", "Cu", "Cu", "Cu", "Cu", "Cu", "Cu", "Cu", "Cu", "Cu", "Cu", "Cu", "Y", "Y", "Y", "Y", "Cu", "Cu", "Cu", "Cu"], "cartesian_positions_angstrom": [[-4.596, -8.256, -18.269], [-2.35, -3.749, -18.276], [-5.698, -1.533, -18.236], [-7.984, -6.049, -18.166], [-7.919, -1.574, -17.509], [-5.744, -6.007, -17.457], [-4.584, -3.756, -17.503], [-9.077, -3.83, -17.463], [-11.281, -8.251, -17.482], [-3.472, -1.515, -17.468], [-6.793, -8.254, -17.37], [-10.228, -6.014, -17.39], [-6.847, -3.771, -16.808], [-1.231, -1.616, -16.802], [-9.041, -8.231, -16.719], [-3.551, -6.042, -16.627], [-4.464, -8.478, -15.437], [-2.351, -3.768, -15.381], [-5.208, -4.741, -15.368], [-8.518, -2.608, -15.319], [-5.667, -1.468, -15.259], [-10.752, -7.218, -15.268], [-2.855, -0.5, -15.224], [-7.959, -6.093, -15.184], [-6.836, -3.727, -13.509], [-3.789, -6.008, -13.658], [-3.516, -2.069, -13.192], [-6.34, -7.825, -13.134], [-11.479, -8.918, -12.838], [-9.978, -5.085, -12.886], [-9.486, -1.95, -12.644], [-6.54, -2.212, -10.78], [-11.148, -6.787, -10.936], [-6.696, -6.848, -10.585], [-9.078, -2.221, -9.519], [-4.362, -6.639, -9.168], [-4.191, -2.234, -9.397], [-8.992, -6.754, -9.143], [-8.946, -4.382, -7.836], [-4.471, -4.285, -7.792], [-4.476, -0.178, -7.788], [0.004, -0.075, -7.836], [-2.234, -4.468, -6.376], [-6.702, -4.468, -6.376], [-6.702, 0.0, -6.376], [-2.234, 0.0, -6.376], [-11.169, -6.702, -4.653], [-6.702, -6.702, -4.653], [-6.702, -2.234, -4.653], [-2.234, -2.234, -4.653], [-8.936, -6.702, -2.929], [-4.468, -6.702, -2.929], [-4.468, -2.234, -2.929], [-8.936, -2.234, -2.929], [-8.936, -4.468, -1.464], [-4.468, -4.468, -1.464], [-4.468, 0.0, -1.464], [0.0, 0.0, -1.464], [-2.234, -4.468, 0.0], [-6.702, -4.468, 0.0], [-6.702, 0.0, 0.0], [-2.234, 0.0, 0.0], [-11.169, -6.702, 1.724], [-6.702, -6.702, 1.724], [-6.702, -2.234, 1.724], [-2.234, -2.234, 1.724], [-8.936, -6.702, 3.447], [-4.468, -6.702, 3.447], [-4.468, -2.234, 3.447], [-8.936, -2.234, 3.447], [-8.936, -4.468, 4.912], [-4.468, -4.468, 4.912], [-4.468, 0.0, 4.912], [0.0, 0.0, 4.912], [-2.234, -4.468, 6.376], [-6.702, -4.468, 6.376], [-6.702, 0.0, 6.376], [-2.234, 0.0, 6.376], [-11.521, -6.742, 8.054], [-6.905, -6.682, 8.091], [-6.35, -2.292, 8.066], [-2.008, -2.176, 8.051], [-8.607, -1.994, 9.698], [-9.272, -6.414, 9.812], [-4.132, -2.608, 9.905], [-4.746, -6.586, 10.016], [-11.896, -9.039, 11.341], [-10.437, -3.871, 11.196], [-4.692, -0.6, 11.478], [-7.122, -7.089, 11.986], [-10.162, -7.61, 12.588], [-3.976, -6.966, 12.632], [-1.563, -0.876, 12.713], [-7.888, -4.302, 12.816], [-2.986, -4.218, 13.917], [-8.701, -6.348, 14.477], [-5.484, -7.765, 14.553], [-6.543, -1.366, 14.577], [-3.741, -0.285, 14.866], [-5.822, -4.869, 14.942], [-9.384, -2.62, 14.956], [-11.532, -7.12, 15.122], [-7.133, -7.016, 16.282], [-8.319, -0.355, 16.448], [-10.549, -4.777, 16.402], [-4.897, -2.523, 16.496], [-8.272, -4.809, 16.944], [-1.603, -0.304, 16.989], [-4.896, -7.028, 17.017], [-9.363, -7.01, 17.018], [-7.155, -2.582, 17.11], [-2.679, -2.548, 17.142], [-6.071, -0.328, 17.181], [-3.799, -4.727, 17.238], [-3.803, -0.336, 17.814], [-6.068, -4.805, 17.823], [-9.386, -2.535, 17.843], [-11.611, -7.009, 17.907], [-4.897, -2.57, 19.319], [-7.14, -7.048, 19.247], [-8.255, -0.33, 19.316], [-10.462, -4.794, 19.275], [-9.916, -8.134, 19.267], [-7.715, -3.68, 19.253], [-4.391, -5.951, 19.286], [-2.103, -1.388, 19.287], [-3.791, -0.313, 20.706], [-6.043, -4.81, 20.678], [-11.61, -7.015, 20.679], [-9.387, -2.56, 20.703], [-7.151, -2.568, 21.458], [-9.381, -7.018, 21.445], [-1.559, -0.321, 21.482], [-3.8, -4.785, 21.449], [-6.027, -0.324, 21.471], [-8.268, -4.788, 21.444], [-4.908, -7.03, 21.461], [-2.678, -2.545, 21.477], [-4.913, -2.56, 22.225], [-7.148, -7.024, 22.2], [-8.259, -0.341, 22.241], [-10.498, -4.754, 22.218], [-6.02, -4.789, 23.618], [-3.79, -0.338, 23.632], [-9.379, -2.551, 23.686], [-11.606, -7.007, 23.588], [-6.586, -1.484, 23.649], [-8.811, -5.899, 23.616], [-5.467, -8.115, 23.63], [-3.26, -3.679, 23.665]]}, "structure_relaxed_in_r2scan": {"lattice_angstrom": [[-8.936, 0.0, 0.0], [-4.468, -8.936, 0.0], [3.034, 3.462, 43.324]], "species": ["Cu", "Cu", "Cu", "Cu", "Cu", "Cu", "Cu", "Cu", "Cu", "Cu", "Cu", "Cu", "Cu", "Cu", "Cu", "Cu", "Y", "Y", "Cu", "Cu", "Y", "Cu", "Cu", "Y", "Te", "Cd", "Te", "Te", "Te", "Te", "Y", "Cd", "Cd", "Cd", "Te", "Te", "Te", "Te", "Zn", "Zn", "Zn", "Zn", "Te", "Te", "Te", "Te", "Cd", "Cd", "Cd", "Cd", "Te", "Te", "Te", "Te", "Zn", "Zn", "Zn", "Zn", "Te", "Te", "Te", "Te", "Cd", "Cd", "Cd", "Cd", "Te", "Te", "Te", "Te", "Zn", "Zn", "Zn", "Zn", "Te", "Te", "Te", "Te", "Cd", "Cd", "Cd", "Cd", "Te", "Te", "Te", "Te", "Zn", "Y", "Zn", "Y", "Zn", "Zn", "Te", "Te", "Te", "Cu", "Cu", "Te", "Y", "Y", "Y", "Y", "Cu", "Cu", "Cu", "Cu", "Cu", "Cu", "Cu", "Cu", "Cu", "Cu", "Cu", "Cu", "Cu", "Cu", "Cu", "Cu", "Y", "Y", "Y", "Y", "Cu", "Cu", "Cu", "Cu", "Cu", "Cu", "Cu", "Cu", "Cu", "Cu", "Cu", "Cu", "Cu", "Cu", "Cu", "Cu", "Cu", "Cu", "Cu", "Cu", "Y", "Y", "Y", "Y", "Cu", "Cu", "Cu", "Cu"], "cartesian_positions_angstrom": [[-4.591, -8.266, -18.29], [-2.349, -3.768, -18.306], [-5.68, -1.524, -18.256], [-7.981, -6.053, -18.216], [-7.9, -1.554, -17.497], [-5.755, -6.02, -17.454], [-4.578, -3.759, -17.517], [-9.073, -3.825, -17.471], [-11.275, -8.257, -17.505], [-3.454, -1.535, -17.469], [-6.787, -8.266, -17.381], [-10.215, -6.006, -17.443], [-6.837, -3.776, -16.834], [-1.208, -1.594, -16.792], [-9.042, -8.254, -16.737], [-3.54, -6.041, -16.688], [-4.461, -8.431, -15.452], [-2.334, -3.79, -15.431], [-5.19, -4.74, -15.377], [-8.501, -2.641, -15.325], [-5.67, -1.49, -15.293], [-10.748, -7.188, -15.327], [-2.861, -0.482, -15.226], [-7.97, -6.102, -15.239], [-6.838, -3.75, -13.497], [-3.765, -5.998, -13.642], [-3.524, -2.089, -13.228], [-6.34, -7.821, -13.126], [-11.481, -8.954, -12.816], [-9.961, -5.064, -12.851], [-9.51, -1.948, -12.657], [-6.567, -2.24, -10.843], [-11.155, -6.802, -10.958], [-6.707, -6.82, -10.601], [-9.089, -2.228, -9.467], [-4.369, -6.641, -9.164], [-4.216, -2.241, -9.401], [-9.001, -6.754, -9.135], [-8.945, -4.382, -7.855], [-4.476, -4.288, -7.81], [-4.478, -0.182, -7.81], [0.008, -0.079, -7.862], [-2.234, -4.468, -6.376], [-6.702, -4.468, -6.376], [-6.702, 0.0, -6.376], [-2.234, 0.0, -6.376], [-11.169, -6.702, -4.653], [-6.702, -6.702, -4.653], [-6.702, -2.234, -4.653], [-2.234, -2.234, -4.653], [-8.936, -6.702, -2.929], [-4.468, -6.702, -2.929], [-4.468, -2.234, -2.929], [-8.936, -2.234, -2.929], [-8.936, -4.468, -1.464], [-4.468, -4.468, -1.464], [-4.468, 0.0, -1.464], [0.0, 0.0, -1.464], [-2.234, -4.468, 0.0], [-6.702, -4.468, 0.0], [-6.702, 0.0, 0.0], [-2.234, 0.0, 0.0], [-11.169, -6.702, 1.724], [-6.702, -6.702, 1.724], [-6.702, -2.234, 1.724], [-2.234, -2.234, 1.724], [-8.936, -6.702, 3.447], [-4.468, -6.702, 3.447], [-4.468, -2.234, 3.447], [-8.936, -2.234, 3.447], [-8.936, -4.468, 4.912], [-4.468, -4.468, 4.912], [-4.468, 0.0, 4.912], [0.0, 0.0, 4.912], [-2.234, -4.468, 6.376], [-6.702, -4.468, 6.376], [-6.702, 0.0, 6.376], [-2.234, 0.0, 6.376], [-11.502, -6.735, 8.073], [-6.878, -6.68, 8.115], [-6.346, -2.3, 8.09], [-2.036, -2.179, 8.082], [-8.638, -2.034, 9.66], [-9.242, -6.396, 9.772], [-4.158, -2.581, 9.932], [-4.706, -6.628, 10.01], [-11.882, -9.051, 11.212], [-10.417, -3.911, 11.276], [-4.838, -0.571, 11.441], [-7.155, -7.137, 12.006], [-10.221, -7.587, 12.605], [-3.984, -7.009, 12.657], [-1.481, -0.857, 12.699], [-7.834, -4.334, 12.799], [-2.983, -4.109, 13.973], [-8.653, -6.335, 14.52], [-5.477, -7.78, 14.607], [-6.556, -1.263, 14.518], [-3.715, -0.329, 14.854], [-5.82, -4.901, 14.987], [-9.306, -2.629, 14.95], [-11.524, -7.035, 15.158], [-7.137, -7.045, 16.311], [-8.302, -0.34, 16.411], [-10.529, -4.731, 16.45], [-4.946, -2.496, 16.486], [-8.242, -4.799, 16.922], [-1.594, -0.31, 16.966], [-4.881, -7.011, 17.015], [-9.37, -7.006, 17.021], [-7.173, -2.566, 17.138], [-2.705, -2.524, 17.107], [-6.066, -0.309, 17.173], [-3.799, -4.737, 17.247], [-3.793, -0.319, 17.807], [-6.068, -4.808, 17.85], [-9.418, -2.554, 17.833], [-11.615, -7.004, 17.941], [-4.893, -2.571, 19.301], [-7.137, -7.052, 19.26], [-8.234, -0.365, 19.29], [-10.468, -4.798, 19.302], [-9.903, -8.123, 19.272], [-7.737, -3.693, 19.262], [-4.402, -5.946, 19.311], [-2.103, -1.388, 19.287], [-3.794, -0.325, 20.707], [-6.052, -4.792, 20.681], [-11.62, -7.036, 20.685], [-9.386, -2.553, 20.699], [-7.148, -2.567, 21.46], [-9.39, -7.032, 21.458], [-1.558, -0.322, 21.479], [-3.801, -4.793, 21.457], [-6.03, -0.325, 21.462], [-8.275, -4.793, 21.457], [-4.91, -7.025, 21.493], [-2.678, -2.558, 21.474], [-4.909, -2.558, 22.234], [-7.156, -7.038, 22.211], [-8.266, -0.338, 22.238], [-10.508, -4.776, 22.246], [-6.016, -4.799, 23.617], [-3.806, -0.329, 23.645], [-9.364, -2.574, 23.669], [-11.607, -7.026, 23.631], [-6.584, -1.471, 23.647], [-8.814, -5.916, 23.625], [-5.473, -8.119, 23.649], [-3.258, -3.681, 23.681]]}}], "notes_on_the_results": {"notes": ["in cells 1, 2, 3 and 4 the two interfaces together are rich in the semiconductor's anions, as the search could choose among a face's endings and add atoms; a real contact with fewer to draw on could have another barrier", "at electron barriers under 0.16 eV the Fermi level is inside r²SCAN's own conduction band, whose electrons may hold the barrier up", "in all of its cells the two crystals have mixed, so the interface isn't abrupt: the barrier there is that of the mixed layer found, and not of the contact's own crystal and face, and the interface energy includes the heat of that reaction, as far as this thin cell and short search let it go", "the search could add or remove atoms at the chemical potentials given, as if from a reservoir, and the interface energy includes what that gained; had the two crystals been their only source, with pure elements left over or the alloy's proportions shifted, the same cells would give 0.50 J/m², or less if those elements reacted in turn", "along (001) this ordered alloy is a stack of pure planes, and the search tried only three of each face's four endings, so which parent compound's layer meets the contact, and a surplus of up to a plane, may come from that limit or from only a slight preference"]}, "run_times": ["structure search with the learned potential PET-MAD, 4 runs (73 to 226 atoms): 537 to 1,413 s each on 16 vCPUs (AMD EPYC).", "r²SCAN relaxation in our DFT code, 3 runs (73 to 150 atoms): 53 to 334 s each on 16 vCPUs (AMD EPYC).", "r²SCAN single point in our DFT code (73 atoms): 508 s on 16 vCPUs (Intel Xeon).", "r²SCAN relaxation in our DFT code (226 atoms): 550 s on 60 vCPUs (Intel Xeon).", "r²SCAN single point in our DFT code, 2 runs (150 to 226 atoms): 254 to 364 s each on 60 vCPUs (Intel Xeon).", "r²SCAN single point in our DFT code (106 atoms): 227 s on 16 vCPUs (AMD EPYC)."]}